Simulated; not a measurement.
{"series": "Pb through openings in monolayer 1H-NbS₂", "what_changes": "the opening", "about": "These values are gathered from the members' own records, and the series may have further members that aren't given here. A pair of members is compared in the methods that have both. The methods disagree on it if two put it in opposite orders, each by more than any stated margin, and it's otherwise too close to tell if one is within that margin. Signs are counted likewise. A percentage is null where the mean size is within the margin. Agreement between methods doesn't show that they're right.", "quantities": [{"quantity": "the barrier for one neutral atom to pass through, from where it lands on the upper face (0 where it falls into the opening; a low one can hide a deep trap, as it leaves out the energy to get away), in eV", "methods_and_checks": ["Plane-wave PAW DFT in our DFT code, on a neutral, free-standing sheet. r²SCAN+rVV10 (in TaS₂ and NbS₂, rev-vdW-DF2) relaxed the minima and paths, which the learned potential PET-MAD-S 1.6 proposed, and the other functionals are single points at its structures. The barriers are unchecked, as we found no measured one for a metal's passage through a known opening. Against related measurements, mostly on supported sheets or bulk crystals, r²SCAN+rVV10 missed two of our marks. Taking a top under the free atom's energy plus 0.3 eV as passable, it gave 4 of 5 reported outcomes (3 of them inferred with DFT's help), but not the only one that was blocked, Au at bilayer silica. For K on graphene it gave a binding 46% (0.46 eV) stronger, and a height just over 7% lower, than those on graphite, against marks of 25% and 7%. It met our marks on 6 bond lengths in graphene's holes (1.2% off on average; 4 are EXAFS fits of N-doped carbon powders) and on adatoms' sites and magnetism (5 of 6 right, but not Co's site). The search can miss a lower path or minimum. A second one, with other random starts and twice the effort, moved 5 of 58 random cases' barriers by over 0.1 eV: one down by 0.4 eV (53%), and four up by 8 to 14%. Another learned potential led DFT to a barrier over 0.1 eV lower in 2 of 27 (by 4 to 5%), and to such a deeper minimum in 1 of 28 (by 7% of its binding). Cells about twice as large moved 10 barriers by 0.05 eV on average (1.5% of their mean, but 45% of the smallest), and their binding energies by up to 7%, though the cases that depend most on the k-mesh weren't among them. In 4 cases VASP, on the same structures, differed by up to 0.02 eV in the barrier (at most 8%) and up to 0.13 eV in the binding energy (29% of that one)."], "members": [{"member": "no defect", "rev-vdW-DF2": 5.84, "r²SCAN+rVV10": 6.15, "RPBE": 5.86}, {"member": "one S vacancy in the upper face", "note": "On the way from below the atom meets a trap, out of which it has to climb about 5.2 eV in rev-vdW-DF2, more than the barrier from that side.", "rev-vdW-DF2": 5.18, "r²SCAN+rVV10": 5.54, "RPBE": 5.1}, {"member": "two S vacancies, one in each face and as close as they can be", "rev-vdW-DF2": 2.47, "r²SCAN+rVV10": 2.56, "RPBE": 2.56}], "agreement": {"margin": 0.1, "all methods": {"on_each_member's_sign": {"agree": 3, "disagree": 0}, "on_each_pair's_order": {"agree": 3, "disagree": 0}}, "r²SCAN+rVV10 against rev-vdW-DF2": {"on_each_member's_sign": {"agree": 3, "disagree": 0}, "on_each_pair's_order": {"agree": 3, "disagree": 0}, "mean_difference": 0.253, "mean_absolute_difference_as_percent_of_the_mean_size": 5.6, "mean_absolute_difference_in_changes_between_members_as_percent_of_their_mean_size": 8.0}, "RPBE against rev-vdW-DF2": {"on_each_member's_sign": {"agree": 3, "disagree": 0}, "on_each_pair's_order": {"agree": 3, "disagree": 0}, "mean_difference": 0.01, "mean_absolute_difference_as_percent_of_the_mean_size": 1.4, "mean_absolute_difference_in_changes_between_members_as_percent_of_their_mean_size": 5.0}}}, {"quantity": "the atom's binding energy in the deepest minimum that was found at the opening with the sheet's atoms in their places, from the free atom (positive where it binds), in eV", "methods_and_checks": ["Plane-wave PAW DFT in our DFT code, on a neutral, free-standing sheet. r²SCAN+rVV10 (in TaS₂ and NbS₂, rev-vdW-DF2) relaxed the minima and paths, which the learned potential PET-MAD-S 1.6 proposed, and the other functionals are single points at its structures. The barriers are unchecked, as we found no measured one for a metal's passage through a known opening. Against related measurements, mostly on supported sheets or bulk crystals, r²SCAN+rVV10 missed two of our marks. Taking a top under the free atom's energy plus 0.3 eV as passable, it gave 4 of 5 reported outcomes (3 of them inferred with DFT's help), but not the only one that was blocked, Au at bilayer silica. For K on graphene it gave a binding 46% (0.46 eV) stronger, and a height just over 7% lower, than those on graphite, against marks of 25% and 7%. It met our marks on 6 bond lengths in graphene's holes (1.2% off on average; 4 are EXAFS fits of N-doped carbon powders) and on adatoms' sites and magnetism (5 of 6 right, but not Co's site). The search can miss a lower path or minimum. A second one, with other random starts and twice the effort, moved 5 of 58 random cases' barriers by over 0.1 eV: one down by 0.4 eV (53%), and four up by 8 to 14%. Another learned potential led DFT to a barrier over 0.1 eV lower in 2 of 27 (by 4 to 5%), and to such a deeper minimum in 1 of 28 (by 7% of its binding). Cells about twice as large moved 10 barriers by 0.05 eV on average (1.5% of their mean, but 45% of the smallest), and their binding energies by up to 7%, though the cases that depend most on the k-mesh weren't among them. In 4 cases VASP, on the same structures, differed by up to 0.02 eV in the barrier (at most 8%) and up to 0.13 eV in the binding energy (29% of that one)."], "members": [{"member": "no defect", "rev-vdW-DF2": 4.14, "RPBE": 3.34}, {"member": "one S vacancy in the upper face", "rev-vdW-DF2": 3.65, "r²SCAN+rVV10": 3.59, "RPBE": 2.91}, {"member": "two S vacancies, one in each face and as close as they can be", "note": "In rev-vdW-DF2 a minimum with an atom of the sheet out of its place lies 0.53 eV deeper.", "rev-vdW-DF2": 4.04, "r²SCAN+rVV10": 3.98, "RPBE": 3.25}]}]}